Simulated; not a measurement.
{"material": "amorphous SiO₂/largely crystalline HfO₂ with an oxide layer of 50% Gd and 50% Y", "family": "dipole layers between amorphous silica and largely crystalline hafnia", "design": {"dopant": "Y", "codopant": "Gd", "share": 50}, "added_cations_1e14_per_cm2": {"Gd": 3.63, "Y": 3.63}, "method": "Learned potentials made this structure. NEP89 quenched the two films, and PET-MAD relaxed them, and then, with every mass set to 25 u, melted the middle of the stack at 5000 K, held it at 3200 K for 4.5 ps, cooled it to 1400 K in 9 ps and then to 100 K, and relaxed it. r²SCAN in VASP at 420 eV (PAW, Γ point, dipole correction) then relaxed it for up to 12 steps, towards 0.12 eV/Å. Atoms tagged 0 stayed where the potentials put them, and those tagged 2 moved as one body. A threshold shift is the vacuum step of a blank, which is the same stack with a layer of HfO₂, less this stack's. The learned potential is poor for open 4f shells, so it melted Y in place of Gd, and only the DFT relaxation tells the two apart. There Gd is trivalent, with its 4f electrons held in the core, so their levels are left out of the gap. Our DFT code has no PAW file of Eu, Gd or Yb with 4f in the core, so VASP calculated these cells. The undoped ones are our DFT code's.", "check_against_measurements": "This method missed its check: for six elements, differences between mean shifts were 0.32 V off, where 0.25 was allowed and predicting no change gives 0.44. That supports a large change's direction, and not its size. The other quantities are unchecked. Measured with Gd alone, in other stacks: about −0.35 V from a cap of unknown dose, though +0.11 V without the gate's silicon overlayer (Caraveo-Frescas et al., Applied Physics Letters, 2012). Measured with Y alone, in other stacks: −0.14 V for 0.1 nm of its oxide, and −0.22 V for 0.7 nm (Zheng et al., IEEE Transactions on Electron Devices, 2022).", "limits": "There is no silicon channel, gate metal or fixed charge, and the layer was put at the interface by hand. The potentials have no explicit long-range electrostatics. PET-MAD's energies favour large dipoles more than r²SCAN's do, so it probably exaggerates differences between layers. The slab's free faces can set its gap. The melt's height is fixed by an assumed volume for each oxide, which the added thickness mostly repeats.", "note": "This is one small glass. Its step scatters from glass to glass by 0.6 to 1.2 V, depending on the layer, so only the mean of many is a prediction. A state's shares are of its weight inside VASP's PAW spheres, and another division would give other shares.", "zero_of_the_shifts": "The blank only adds HfO₂ to HfO₂, which should shift nothing, yet its vacuum step lies 0.26 ± 0.05 V from that of the stack with no layer, for an unknown cause. So the zero of these shifts is unsure by about that much, and those from the blank were mostly more negative than the measured ones.", "threshold_shift_of_all_cells_V": {"mean": -0.5, "standard_error": 0.072, "cells": 128, "mean_from_the_stack_with_no_layer": -0.236}, "r2SCAN": {"vacuum_step_hafnia_less_silica_eV": -1.506, "slab_gap_eV": 4.158, "highest_filled_state_shares": {"O": 0.89, "Si": 0.0, "Hf": 0.03, "Y": 0.06, "Gd": 0.02}, "lowest_empty_state_shares": {"O": 0.14, "Si": 0.0, "Hf": 0.84, "Y": 0.01, "Gd": 0.01}, "threshold_shift_V": -0.497, "largest_force_left_eV_per_angstrom": 0.081, "dopants": {"Gd": {"effective_coordination_number": 5.29, "oxygen_bond_angstrom": 2.297, "share_of_its_oxygens_on_Si": 0.38, "share_of_its_oxygens_on_Hf": 0.57}, "Y": {"effective_coordination_number": 5.09, "oxygen_bond_angstrom": 2.231, "share_of_its_oxygens_on_Si": 0.33, "share_of_its_oxygens_on_Hf": 0.61}}, "Si_O_Si_bridges": 44, "oxygens_on_one_Si": 8, "O_O_bonds": 0}, "structure_from_the_learned_potentials": {"cell_angstrom": [10.5, 10.5, 30.0], "elements": "O O Si O Si Si Si O O O O Si O O O O O O O Si O Si O Si O Si Si O O Si O Si O O O O O Si O O Si O Si Si O O Si O O O O Si Si O O O Si O Si O O O O O O O O Si O Si Si O Hf O O Hf O Hf O O Hf O Hf O O O O O Hf Hf O O Hf O O O O Hf O O Hf O O O O O O O Hf Hf O O O O Hf O Hf O Hf Hf O O Hf Hf Hf O O Hf O O Hf O Hf O O O O Hf O Hf O O O O O O Y O Gd O O Y Y Gd O O O O Y O O Gd Gd O", "tags": "01110001101101101001010101101101101111000100010111111011000110001001110122111111122221211221121121211211112212212122222112221121222221112211212111111111111111111111", "positions_angstrom": [[1.367, 3.552, 9.295], [9.968, 4.286, 10.746], [8.53, 5.061, 10.675], [7.111, 6.21, 14.498], [2.68, 0.043, 7.5], [1.785, 3.06, 7.798], [7.221, 2.867, 6.184], [5.55, 8.013, 18.734], [6.669, 7.874, 10.872], [1.906, 1.447, 7.732], [6.896, 10.209, 12.041], [5.33, 7.266, 11.497], [5.672, 4.278, 8.887], [1.219, 8.363, 14.778], [5.26, 5.712, 11.09], [3.459, 10.0, 8.846], [1.512, 4.262, 13.927], [0.466, 3.497, 6.873], [2.461, 7.602, 8.825], [2.274, 1.315, 12.545], [6.526, 1.433, 5.782], [0.232, 7.856, 13.613], [8.234, 2.994, 7.536], [7.435, 9.283, 10.818], [9.153, 5.465, 6.806], [8.49, 6.133, 13.742], [7.079, 0.48, 13.492], [6.089, 9.77, 7.016], [8.95, 8.825, 11.047], [5.764, 4.268, 10.514], [8.081, 5.749, 9.124], [10.383, 9.535, 11.067], [9.83, 2.814, 13.271], [5.876, 3.805, 6.396], [1.048, 0.994, 13.664], [0.625, 8.815, 12.338], [5.016, 4.093, 13.742], [1.029, 3.757, 10.81], [10.291, 7.312, 8.119], [7.688, 7.738, 7.594], [4.943, 3.433, 7.707], [8.714, 0.564, 13.713], [8.811, 6.591, 7.927], [9.366, 3.856, 6.653], [3.839, 0.305, 6.352], [3.958, 8.085, 10.95], [5.399, 0.698, 6.749], [3.571, 1.986, 13.256], [9.379, 4.946, 14.581], [8.467, 5.919, 12.101], [3.053, 6.404, 13.403], [1.861, 5.498, 12.915], [0.027, 3.787, 14.373], [5.242, 8.067, 8.806], [7.325, 4.006, 10.849], [1.968, 4.934, 11.414], [3.756, 8.474, 9.378], [8.5, 3.417, 5.264], [6.584, 8.789, 8.184], [4.945, 3.093, 11.275], [0.533, 6.402, 12.973], [1.533, 9.385, 7.203], [3.312, 3.668, 7.497], [7.314, 9.8, 9.233], [6.426, 10.452, 14.894], [0.505, 9.265, 9.596], [5.182, 1.82, 7.939], [10.041, 1.214, 13.035], [6.303, 1.898, 13.282], [4.96, 2.772, 12.898], [1.046, 8.33, 8.382], [10.116, 0.588, 11.508], [8.372, 9.642, 23.202], [4.874, 0.578, 24.729], [1.442, 4.252, 20.993], [9.495, 7.544, 17.502], [1.394, 9.556, 21.032], [1.476, 5.513, 19.268], [8.4, 9.231, 21.136], [10.283, 9.488, 18.866], [10.119, 2.837, 20.492], [10.119, 5.51, 22.92], [1.367, 4.391, 23.206], [3.122, 0.254, 22.917], [3.12, 5.502, 22.911], [0.979, 6.961, 17.691], [10.122, 0.259, 22.909], [5.189, 6.273, 16.713], [8.24, 5.415, 19.594], [6.621, 6.978, 24.302], [1.369, 0.576, 24.73], [2.93, 9.331, 18.982], [1.352, 0.355, 19.137], [1.367, 3.018, 24.68], [10.372, 1.785, 18.61], [10.114, 4.405, 19.037], [4.866, 3.02, 24.684], [5.863, 1.406, 16.426], [3.119, 2.976, 22.724], [6.735, 10.148, 19.491], [6.419, 2.67, 20.344], [8.368, 5.83, 24.736], [3.1, 1.487, 18.896], [1.322, 1.701, 20.731], [9.121, 7.255, 19.448], [3.981, 8.436, 15.362], [10.12, 8.233, 22.723], [6.62, 8.231, 22.719], [6.584, 8.41, 20.496], [10.121, 6.98, 24.308], [4.871, 5.828, 24.725], [4.778, 1.5, 20.81], [10.122, 2.983, 22.722], [8.522, 4.24, 21.138], [3.122, 6.975, 24.299], [3.121, 8.228, 22.715], [10.122, 1.726, 24.304], [6.622, 0.259, 22.912], [6.622, 1.724, 24.307], [3.123, 2.856, 20.498], [7.856, 1.882, 16.779], [8.372, 0.577, 24.73], [1.371, 9.642, 23.201], [3.121, 1.725, 24.308], [10.184, 8.455, 20.662], [0.302, 3.189, 15.87], [8.37, 8.272, 24.675], [2.935, 8.124, 20.604], [4.87, 8.27, 24.673], [8.373, 3.018, 24.677], [4.87, 4.387, 23.205], [6.622, 5.506, 22.914], [8.371, 4.394, 23.207], [2.683, 4.011, 18.641], [4.838, 4.074, 20.804], [4.745, 9.199, 21.024], [1.373, 8.27, 24.674], [4.872, 9.641, 23.201], [1.686, 0.276, 17.068], [4.778, 0.107, 19.217], [1.373, 5.829, 24.731], [8.551, 5.835, 17.416], [6.616, 2.98, 22.726], [6.703, 6.406, 20.321], [8.333, 1.842, 20.257], [5.242, 7.67, 13.036], [2.352, 8.726, 16.693], [6.941, 4.126, 18.839], [8.477, 0.418, 18.42], [9.209, 7.608, 14.111], [2.767, 10.412, 12.001], [5.141, 5.709, 18.745], [5.974, 8.395, 16.548], [9.033, 3.645, 17.063], [1.116, 7.01, 20.659], [5.862, 1.805, 18.534], [8.169, 8.941, 17.116], [4.987, 10.291, 17.197], [4.974, 5.981, 14.557], [4.311, 2.488, 16.129], [1.524, 2.403, 11.56], [3.231, 8.674, 13.265], [2.36, 2.384, 16.876], [3.29, 6.465, 19.599]]}, "structure_after_r2SCAN": {"cell_angstrom": [10.5, 10.5, 30.0], "elements": "O O Si O Si Si Si O O O O Si O O O O O O O Si O Si O Si O Si Si O O Si O Si O O O O O Si O O Si O Si Si O O Si O O O O Si Si O O O Si O Si O O O O O O O O Si O Si Si O Hf O O Hf O Hf O O Hf O Hf O O O O O Hf Hf O O Hf O O O O Hf O O Hf O O O O O O O Hf Hf O O O O Hf O Hf O Hf Hf O O Hf Hf Hf O O Hf O O Hf O Hf O O O O Hf O Hf O O O O O O Y O Gd O O Y Y Gd O O O O Y O O Gd Gd O", "tags": "01110001101101101001010101101101101111000100010111111011000110001001110122111111122221211221121121211211112212212122222112221121222221112211212111111111111111111111", "positions_angstrom": [[1.367, 3.552, 9.295], [9.925, 4.358, 10.707], [8.476, 5.097, 10.654], [7.006, 6.301, 14.408], [2.68, 0.043, 7.5], [1.785, 3.06, 7.798], [7.221, 2.867, 6.184], [5.212, 8.266, 18.524], [6.649, 7.896, 10.884], [1.906, 1.447, 7.732], [6.823, 10.267, 11.977], [5.302, 7.292, 11.493], [5.672, 4.278, 8.887], [1.078, 8.446, 14.724], [5.209, 5.748, 11.047], [3.459, 10.0, 8.846], [1.366, 4.364, 13.804], [0.466, 3.497, 6.873], [2.461, 7.602, 8.825], [2.192, 1.431, 12.505], [6.526, 1.433, 5.782], [0.131, 7.965, 13.534], [8.234, 2.994, 7.536], [7.408, 9.306, 10.812], [9.153, 5.465, 6.806], [8.371, 6.246, 13.644], [6.994, 0.508, 13.436], [6.089, 9.77, 7.016], [8.926, 8.875, 11.054], [5.723, 4.292, 10.508], [8.081, 5.749, 9.124], [10.344, 9.619, 11.019], [9.691, 2.892, 13.131], [5.876, 3.805, 6.396], [0.947, 1.09, 13.599], [0.593, 8.96, 12.313], [5.072, 4.189, 13.578], [0.976, 3.85, 10.771], [10.291, 7.312, 8.119], [7.688, 7.738, 7.594], [4.943, 3.433, 7.707], [8.632, 0.623, 13.631], [8.811, 6.591, 7.927], [9.366, 3.856, 6.653], [3.839, 0.305, 6.352], [3.939, 8.125, 10.944], [5.399, 0.698, 6.749], [3.464, 2.133, 13.232], [9.257, 5.045, 14.451], [8.402, 6.021, 12.021], [2.957, 6.466, 13.367], [1.76, 5.61, 12.821], [-0.116, 3.873, 14.219], [5.242, 8.067, 8.806], [7.278, 4.042, 10.882], [1.912, 5.054, 11.324], [3.756, 8.474, 9.378], [8.5, 3.417, 5.264], [6.584, 8.789, 8.184], [4.877, 3.093, 11.198], [0.448, 6.538, 12.845], [1.533, 9.385, 7.203], [3.312, 3.668, 7.497], [7.314, 9.8, 9.233], [6.311, 10.444, 14.795], [0.505, 9.265, 9.596], [5.182, 1.82, 7.939], [9.946, 1.291, 12.942], [6.175, 1.912, 13.275], [4.886, 2.83, 12.828], [1.046, 8.33, 8.382], [10.046, 0.678, 11.41], [8.13, 9.853, 22.88], [4.632, 0.788, 24.407], [1.187, 4.471, 20.712], [9.333, 7.761, 17.23], [1.15, 9.775, 20.74], [1.244, 5.724, 19.009], [8.174, 9.439, 20.809], [10.118, 9.643, 18.538], [9.887, 3.048, 20.2], [9.877, 5.721, 22.598], [1.125, 4.602, 22.884], [2.88, 0.465, 22.595], [2.878, 5.712, 22.589], [0.79, 7.114, 17.452], [9.88, 0.47, 22.587], [5.054, 6.437, 16.562], [8.035, 5.627, 19.275], [6.38, 7.188, 23.98], [1.128, 0.787, 24.408], [2.7, 9.565, 18.748], [1.122, 0.576, 18.872], [1.125, 3.229, 24.358], [10.132, 1.956, 18.387], [9.89, 4.592, 18.74], [4.625, 3.23, 24.362], [5.643, 1.587, 16.196], [2.877, 3.186, 22.402], [6.483, 10.351, 19.203], [6.203, 2.887, 20.058], [8.127, 6.041, 24.414], [2.874, 1.692, 18.647], [1.105, 1.934, 20.452], [8.98, 7.416, 19.167], [3.823, 8.595, 15.228], [9.878, 8.444, 22.401], [6.379, 8.442, 22.397], [6.335, 8.635, 20.214], [9.879, 7.191, 23.986], [4.629, 6.039, 24.403], [4.56, 1.737, 20.518], [9.88, 3.194, 22.4], [8.292, 4.463, 20.828], [2.88, 7.186, 23.976], [2.879, 8.438, 22.393], [9.88, 1.937, 23.982], [6.381, 0.469, 22.59], [6.38, 1.935, 23.985], [2.891, 3.064, 20.217], [7.618, 2.059, 16.468], [8.13, 0.787, 24.408], [1.129, 9.852, 22.879], [2.879, 1.935, 23.986], [9.961, 8.662, 20.357], [0.102, 3.283, 15.712], [8.128, 8.482, 24.353], [2.703, 8.334, 20.32], [4.628, 8.48, 24.351], [8.131, 3.229, 24.355], [4.628, 4.597, 22.883], [6.38, 5.717, 22.592], [8.129, 4.604, 22.885], [2.472, 4.223, 18.401], [4.611, 4.303, 20.527], [4.503, 9.434, 20.753], [1.131, 8.481, 24.352], [4.63, 9.851, 22.879], [1.493, 0.475, 16.834], [4.54, 0.311, 18.948], [1.131, 6.04, 24.409], [8.34, 6.085, 17.15], [6.374, 3.19, 22.404], [6.526, 6.652, 19.999], [8.091, 2.06, 20.0], [5.175, 7.72, 13.019], [2.217, 8.918, 16.566], [6.724, 4.322, 18.565], [8.255, 0.608, 18.136], [9.104, 7.71, 14.02], [2.716, 10.562, 11.915], [4.904, 5.888, 18.57], [5.781, 8.589, 16.357], [8.739, 3.887, 16.748], [0.9, 7.24, 20.37], [5.656, 1.994, 18.251], [7.955, 9.11, 16.914], [4.693, 10.504, 16.939], [4.873, 6.024, 14.48], [4.172, 2.758, 15.899], [1.426, 2.526, 11.571], [3.126, 8.768, 13.166], [2.182, 2.598, 16.622], [3.043, 6.669, 19.342]]}, "run_times": ["melt and quench of 2 cells with the learned potential PET-MAD, 64 runs (164 atoms): 1,919 to 4,267 s each on 4 vCPUs (AMD EPYC, Intel Xeon).", "r²SCAN relaxation in VASP, 128 runs (164 atoms): 941 to 3,904 s each on 16 vCPUs (AMD EPYC, Intel Xeon).", "HSE06 single point in VASP, 4 runs (164 atoms): 1,253 to 2,311 s each on 16 vCPUs (AMD EPYC, Intel Xeon)."]}